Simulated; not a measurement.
{"formula": "CuAg4S2", "space_group": "R-3m", "property": "electric field gradients and quadrupole couplings", "method": {"name": "r²SCAN", "program": "dft", "known_error": "In our tests on 74 crystals, 83 quadrupole couplings of various elements lay typically 10% from the measured ones, and within 25% four times in five, though small ones can be far off."}, "notes": ["The gradients are for atoms at rest. Vzz is the tensor's principal value of largest size. A coupling is the size of eQVzz/h, for the isotope's tabulated quadrupole moment Q (Stone, IAEA, INDC(NDS)-0833, 2021). A site's number counts its element's sites in the structure's order."], "caution": "Some of these results are doubtful; see the notes after them.", "structure": {"cell": {"a": 4.518, "c": 21.7}, "sites": [["Cu", "3a", 0, 0, 0], ["Ag", "6c", 0, 0, 0.2357], ["Ag", "6c", 0, 0, 0.3677], ["S", "6c", 0, 0, 0.1038]], "relaxed_in": "r²SCAN", "starting_structure": "a calculated one from the Alexandria database"}, "values": {"sites": {"Cu": {"Vzz_1e21_V_per_m2": -2.29, "asymmetry": 0.0, "Vzz_axis": "along c (towards a neighbouring S)", "isotope": "63Cu", "quadrupole_coupling_size_MHz": 12.2, "highest_NQR_line_MHz": 6.09}, "Ag1": {"Vzz_1e21_V_per_m2": 5.53, "asymmetry": 0.0}, "Ag2": {"Vzz_1e21_V_per_m2": 2.46, "asymmetry": 0.0}, "S": {"Vzz_1e21_V_per_m2": 1.02, "asymmetry": 0.0, "isotope": "33S", "quadrupole_coupling_size_MHz": 1.72, "highest_NQR_line_MHz": 0.858}}}, "ground_state": {"method": "r²SCAN", "program": "dft", "energy_above_hull_meV_per_atom": 96, "magnetic_order": "none"}, "notes_on_the_results": {"notes": ["By Löwdin's projections, Cu's d orbitals hold 9.72 electrons, and dxy + dx²−y² − (dxz + dyz)/2 − dz² is +0.19, with z along the axis of Vzz. These counts move charge from anions to cations, so they compare only between sites with like neighbours, and to about 0.03 electron. A positive imbalance makes Vzz more positive, but uneven p orbitals, which aren't counted, often outweigh it.", "At Ag1, Ag2 and S, a coarser mesh of k-points may change the gradient by up to a quarter, or by 0.04 × 10²¹ V/m² where it is small."]}, "run_times": {"this_property": ["r²SCAN single point with electric field gradients (7 atoms, 2,916 k-points): 9 s on 16 vCPUs (AMD EPYC).", "r²SCAN single point with electric field gradients (7 atoms, 1,372 k-points): 24 s on 4 vCPUs (Intel Xeon).", "r²SCAN single point (7 atoms, 864 k-points): 28 s on 4 vCPUs (Intel Xeon).", "Together these used 5.9 vCPU-minutes."]}}